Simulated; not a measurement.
{"material": "amorphous La₆₂Hf₃₈ oxynitride with 35% N", "nominal_atomic_percent": {"Hf": 15.58, "La": 25.43, "N": 20.65, "O": 38.34}, "how_its_cells_were_made": "The learned potential PET-MAD-S 1.6 cooled 6 melts of about 100 atoms (starting temperature 4400 to 4500 K) at 97 to 300 K/ps, with its pressure corrected to DFT's, to 45% of their starting temperature, and then to 300 K in a few ps. VASP, in r²SCAN+rVV10 without spin, then relaxed each glass's atoms and volume at 0 K. Springs kept the hot anions from pairing. So fast a quench leaves more disorder than a real glass has, and the composition may really crystallise or unmix.", "cell": "Number 5 of 6. One cell's values scatter about the glass's.", "atoms_in_the_cell": {"Hf": 15, "La": 26, "N": 20, "O": 39}, "structure": {"method": "A learned potential's quench, last relaxed in r²SCAN+rVV10 by our DFT code.", "cubic_cell_side_angstrom": 11.851, "positions_angstrom": {"Hf": [[0.76, 9.73, 5.45], [4.2, 7.67, 10.93], [9.43, 7.17, 10.13], [7.7, 4.99, 11.47], [4.69, 4.57, 10.82], [10.66, 11.59, 11.12], [2.55, 4.27, 7.57], [7.36, 1.76, 5.7], [6.32, 7.75, 8.7], [0.33, 2.78, 3.99], [3.1, 5.23, 4.49], [10.29, 0.56, 5.31], [10.72, 4.68, 1.33], [0.5, 6.91, 3.72], [3.95, 6.22, 1.65]], "La": [[5.93, 10.91, 7.04], [9.27, 8.84, 4.47], [6.02, 3.89, 3.13], [6.22, 1.76, 0.2], [0.77, 11.34, 2.36], [9.43, 1.67, 1.99], [9.54, 10.09, 7.92], [9.3, 5.13, 4.52], [6.94, 7.58, 1.86], [1.2, 5.4, 10.5], [3.43, 1.13, 5.06], [10.83, 2.8, 7.73], [6.77, 11.21, 3.07], [7.98, 1.39, 9.11], [10.48, 8.41, 1.12], [11.45, 6.39, 7.18], [1.46, 0.26, 8.02], [4.4, 1.82, 8.87], [7.4, 4.52, 8.01], [2.91, 7.98, 7.4], [3.91, 10.91, 11.29], [1.83, 2.18, 0.44], [7.44, 10.22, 11.03], [6.02, 7.38, 5.28], [0.52, 9.0, 9.89], [3.39, 9.26, 3.0]], "N": [[9.07, 1.36, 6.84], [5.42, 6.35, 9.81], [3.23, 5.92, 11.63], [6.4, 1.93, 7.48], [10.54, 3.54, 3.01], [2.47, 6.76, 3.05], [11.03, 6.43, 2.28], [8.88, 5.31, 9.68], [11.84, 1.94, 5.86], [0.44, 3.97, 0.32], [4.52, 8.05, 1.09], [3.43, 5.76, 6.4], [10.74, 10.5, 5.76], [8.49, 6.99, 0.12], [11.12, 0.14, 9.21], [7.85, 6.89, 3.91], [5.92, 5.2, 0.96], [2.14, 10.88, 4.58], [3.33, 4.04, 9.35], [6.55, 3.55, 10.29]], "O": [[10.58, 8.04, 8.47], [1.4, 7.03, 8.73], [7.78, 9.52, 6.09], [11.35, 7.17, 11.02], [5.51, 9.27, 3.8], [1.26, 9.84, 7.5], [2.77, 2.42, 6.98], [2.92, 11.06, 1.51], [8.06, 8.42, 9.29], [0.12, 10.17, 0.24], [0.64, 4.43, 8.17], [5.53, 9.12, 10.2], [9.79, 9.75, 10.75], [3.81, 11.8, 7.29], [11.11, 0.91, 3.46], [11.47, 0.95, 0.7], [7.63, 11.07, 8.75], [7.39, 3.66, 5.09], [0.14, 8.97, 3.42], [6.0, 11.19, 0.9], [1.3, 7.77, 5.64], [5.79, 0.5, 5.0], [8.55, 0.58, 4.21], [8.9, 3.83, 0.71], [3.92, 3.43, 4.11], [10.65, 6.98, 5.1], [5.73, 0.39, 10.21], [1.04, 4.76, 4.52], [4.14, 2.74, 0.04], [9.78, 4.63, 6.81], [2.82, 8.94, 10.24], [1.73, 1.86, 2.89], [4.91, 5.94, 3.63], [6.95, 1.84, 2.38], [2.53, 0.59, 10.1], [8.5, 9.53, 2.24], [5.16, 8.67, 7.31], [8.76, 0.51, 11.48], [6.99, 6.55, 7.21]]}}, "density": {"method": "The volume that VASP's r²SCAN+rVV10 gave after the learned potential's quench.", "known_error": "It was 4% from the measured density (root mean square) in 45 oxide glasses and dense films.", "g_per_cm3": 7.18}, "thermal_conductivity": {"method": "Calculated by the harmonic theory of Allen and Feldman, in r²SCAN+rVV10 without spin, by our plane-wave PAW DFT code. That relaxed the cell's atoms again at its volume, to 0.003 eV/Å, and found its force constants by perturbation theory, at 500 eV and Γ. They were interpolated to 4×4×4 wavevectors, with the long-ranged forces of the Born charges. A mode's diffusivity sums its couplings to the others by the heat flux, and we gave that sum's delta function a Gaussian's standard deviation of 0.84 meV, which is four spacings of the lower half of the modes. The modes have Bose–Einstein statistics, and the structure is frozen at every temperature. Anharmonicity, the long free paths of sound waves, any electrons' heat and a film's interfaces are left out.", "known_error": "It usually reads low, and it failed its check on films. For about 55 bulk oxide glasses at room temperature, it gave a median 0.8 of the measured value, and 0.65 to 1.1 for eight in ten. About a quarter of those were measured as diffusivities, which we multiplied by our own heat capacities. For 19 oxide and nitride films the median was 0.8 too, but that range was 0.5 to 1.6, and it predicted the changes between one laboratory's films no better than assuming none. In–Zn and In–Ga–Zn oxides read 0.45 to 0.75, and no oxide of Hf or Zr could be checked. Other temperatures are nearly unchecked, and the cold values can be much lower still, as Si₃N₄'s was at 100 K.", "at_300_k_w_per_m_k": 0.698, "along_x_y_and_z_at_300_k_w_per_m_k": [0.694, 0.682, 0.718], "by_temperature_w_per_m_k": {"100 K": 0.4, "150 K": 0.52, "200 K": 0.603, "250 K": 0.66, "300 K": 0.698, "400 K": 0.744, "500 K": 0.768, "600 K": 0.783}}, "dielectric_response": {"method": "Perturbation theory in r²SCAN+rVV10 by our DFT code, on a shifted 2×2×2 mesh, with the ions' part from the harmonic modes at Γ. One soft mode can dominate that part in a cell.", "known_error": "These weren't themselves checked against measurements. In 356 oxide cells both constants were a median 2% above those of a method in VASP, whose static constant erred by about 25% against measured oxides. That one was 1.6 to 1.8 times too high for five of nine films with much La or Zr, and only 0.4 to 0.6 of the four highest measured constants, those of Nb₂O₅, SrTa₂O₆, LaLuO₃ and a bismuth borate.", "electronic_dielectric_constant": 5.08, "static_dielectric_constant": 23.9, "mean_born_charges_e": {"Hf": 4.07, "La": 4.13, "N": -3.16, "O": -2.7}}, "notes_on_the_results": {"remarks": ["1 of the 6 melts showed Bragg peaks at first, and ended amorphous only when cooled again, faster."]}, "run_times": ["r²SCAN+rVV10 relaxation, perturbation theory with a field and Allen–Feldman sums in our DFT code (100 atoms): 978 s on 16 vCPUs (AMD EPYC)."]}